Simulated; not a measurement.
{"formula": "BaPdIn", "space_group": "P2_13", "property": "Bader charges", "method": {"name": "r²SCAN, with Bader's analysis of the density", "program": "our DFT code", "known_error": "In our tests on over 100 crystals, our DFT code's and VASP's mean charges of an element differed by 0.01 e in the median, and by about 0.3 e at most, in perchlorates, where our DFT code's match a calculation with all the electrons."}, "notes": ["A Bader charge is not an oxidation state: in a salt it's usually smaller, and in an alloy it also counts how the atoms share the space.", "Our own script averages the atoms' charges, and gives any maximum of the density on a bond between two like atoms of a non-metal or metalloid to those atoms.", "Electrons between the atoms, as in an electride, count as an atom's unless the density has a maximum there."], "caution": "The crystal's structure or ground state is in some doubt; see the notes after the results.", "structure": {"cell": {"a": 7.226}, "sites": [["Ba", "4a", 0.0808, 0.0808, 0.0808], ["Pd", "4a", 0.8219, 0.8219, 0.8219], ["In", "4a", 0.407, 0.407, 0.407]], "relaxed_in": "r²SCAN", "starting_structure": "a calculated one from the Alexandria database"}, "values": {"mean_charges_e": {"Ba": 1.25, "Pd": -1.16, "In": -0.1}, "mean_basin_volumes_Å3": {"Ba": 31.2, "Pd": 31.1, "In": 32.0}}, "ground_state": {"method": "r²SCAN", "program": "our DFT code", "energy_above_hull_meV_per_atom": 21, "magnetic_order": "none"}, "notes_on_the_results": {"notes": ["The remaining notes are on the crystal's structure and ground state.", "The crystal lies 21 meV per atom above another structure of this formula, one from Alexandria in space group C2/m."]}, "run_times": {"this_property": ["Our DFT code, r²SCAN single point with Bader charges (12 atoms, 250 k-points): 49 s on 4 vCPUs (AMD EPYC)."]}}